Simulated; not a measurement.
{"series": "Substitutes for Ga, and its vacancy, at the Frank partial of vacancy type (As core) in GaAs", "what_changes": "the defect", "about": "These values are gathered from the members' own records, and the series may have further members that aren't given here. A pair of members is compared in the methods that have both. The methods disagree on it if two put it in opposite orders, each by more than any stated margin, and it's otherwise too close to tell if one is within that margin. Signs are counted likewise. A percentage is null where the mean size is within the margin. Agreement between methods doesn't show that they're right.", "quantities": [{"quantity": "the binding energy at the best place found, with the Fermi level at mid-gap unless a note says otherwise, in eV (positive for attraction)", "methods_and_checks": ["Plane-wave PAW DFT, on periodic arrays of dislocations 1 to 4 nm apart. r²SCAN relaxed the structures, and the other methods are single points. This kind of calculation missed its small check against measurements. In Si, r²SCAN binds neutral O 44% and neutral B 90% more strongly than measured, and neutral Au 53% more weakly, though measurements average over sites. A weaker check of sites, mostly against images of nitride alloys, passed with 9 of 10: in eight cases in GaN, AlN and diamond (four from one experiment) r²SCAN puts the solute on the observed side of the core, as its size alone would, and in GaN it picks the dislocation that gathers more Al, but not the one that gathers more Mg. Binding energies in other hosts, and the charge levels, are unchecked."], "members": [{"member": "vacancy", "note": "Its charge is −1 at the core and −3 in the perfect crystal. Its Fermi level is 58% of the way up the gap. Its record lists doubts."}, {"member": "Be", "note": "Its charge is +1 at the core and −1 in the perfect crystal. Its Fermi level is 58% of the way up the gap. Its record lists doubts.", "r²SCAN": 0.36, "HSE06": 0.39, "dielectric-dependent r²SCAN hybrid": 0.32}, {"member": "B", "note": "Its Fermi level is 58% of the way up the gap. Its record lists doubts.", "r²SCAN": 0.43, "HSE06": 0.44, "dielectric-dependent r²SCAN hybrid": 0.45}, {"member": "C", "note": "Its charge is +1 at the core and 0 in the perfect crystal. Its Fermi level is 58% of the way up the gap. The guest has left its site and is bonded to Ga, as when it changes places with a neighbour, both at the core and in the perfect crystal. Its record lists doubts.", "r²SCAN": 1.27, "HSE06": 1.37, "dielectric-dependent r²SCAN hybrid": 1.29}, {"member": "Mg", "note": "Its charge is +1 at the core and −1 in the perfect crystal. Its Fermi level is 58% of the way up the gap. Its record lists doubts.", "r²SCAN": 1.01, "HSE06": 1.07, "dielectric-dependent r²SCAN hybrid": 0.99}, {"member": "Al", "note": "Its Fermi level is 58% of the way up the gap. Its record lists doubts.", "r²SCAN": 0.06, "HSE06": 0.07, "dielectric-dependent r²SCAN hybrid": 0.07}, {"member": "Si", "note": "Its charge is +1 at the core and +1 in the perfect crystal. Its Fermi level is 58% of the way up the gap. Its record lists doubts.", "r²SCAN": 0.41, "HSE06": 0.43, "dielectric-dependent r²SCAN hybrid": 0.42}, {"member": "P", "note": "Its Fermi level is 58% of the way up the gap. The guest has left its site and is bonded to Ga, as when it changes places with a neighbour, both at the core and in the perfect crystal. Its record lists doubts.", "r²SCAN": 1.5, "HSE06": 1.57, "dielectric-dependent r²SCAN hybrid": 1.57}, {"member": "Ti", "note": "Its Fermi level is 58% of the way up the gap. Its record lists doubts.", "r²SCAN": 1.27, "HSE06": 1.25, "dielectric-dependent r²SCAN hybrid": 1.28}, {"member": "Cr", "note": "Its charge is +1 at the core and −1 in the perfect crystal. Its Fermi level is 58% of the way up the gap. Its record lists doubts.", "r²SCAN": 1.51, "HSE06": 1.55, "dielectric-dependent r²SCAN hybrid": 1.46}, {"member": "Mn", "note": "Its charge is +1 at the core and −1 in the perfect crystal. Its Fermi level is 58% of the way up the gap. Its record lists doubts.", "r²SCAN": 0.89, "HSE06": 0.99, "dielectric-dependent r²SCAN hybrid": 0.89}, {"member": "Fe", "note": "Its charge is +1 at the core and −1 in the perfect crystal. Its Fermi level is 58% of the way up the gap. Its record lists doubts.", "r²SCAN": 0.78, "HSE06": 0.8, "dielectric-dependent r²SCAN hybrid": 0.73}, {"member": "Ni", "note": "Its charge is 0 at the core and −1 in the perfect crystal. Its Fermi level is 58% of the way up the gap. Its record lists doubts.", "r²SCAN": 1.0, "HSE06": 0.97, "dielectric-dependent r²SCAN hybrid": 0.86}, {"member": "Cu", "note": "Its charge is 0 at the core and −2 in the perfect crystal. Its Fermi level is 58% of the way up the gap. Its record lists doubts.", "r²SCAN": 1.35, "HSE06": 1.48, "dielectric-dependent r²SCAN hybrid": 1.36}, {"member": "Zn", "note": "Its charge is +1 at the core and −1 in the perfect crystal. Its Fermi level is 58% of the way up the gap. Its record lists doubts.", "r²SCAN": 0.66, "HSE06": 0.73, "dielectric-dependent r²SCAN hybrid": 0.64}, {"member": "Ge", "note": "Its charge is +1 at the core and +1 in the perfect crystal. Its Fermi level is 58% of the way up the gap. Its record lists doubts.", "r²SCAN": 0.37, "HSE06": 0.38, "dielectric-dependent r²SCAN hybrid": 0.38}, {"member": "As", "note": "Its charge is 0 at the core and +1 in the perfect crystal. Its Fermi level is 58% of the way up the gap. Its record lists doubts.", "r²SCAN": 1.52, "HSE06": 1.57, "dielectric-dependent r²SCAN hybrid": 1.6}, {"member": "Cd", "note": "Its charge is +1 at the core and −1 in the perfect crystal. Its Fermi level is 58% of the way up the gap. Its record lists doubts.", "r²SCAN": 1.04, "HSE06": 1.07, "dielectric-dependent r²SCAN hybrid": 1.01}, {"member": "Sn", "note": "Its charge is +1 at the core and +1 in the perfect crystal. Its Fermi level is 58% of the way up the gap. Its record lists doubts.", "r²SCAN": 0.63, "HSE06": 0.6, "dielectric-dependent r²SCAN hybrid": 0.63}, {"member": "Au", "note": "Its charge is 0 at the core and −2 in the perfect crystal. Its Fermi level is 58% of the way up the gap. Its record lists doubts.", "r²SCAN": 1.75, "HSE06": 1.81, "dielectric-dependent r²SCAN hybrid": 1.75}]}]}